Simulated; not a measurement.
{"formula": "MgWO4", "space_group": "P2/c", "property": "relaxed structure and ground state", "method": {"name": "vdW-DF2", "program": "VASP 6.6.1", "in_general": "The crystal is relaxed with density functional theory in VASP, a plane-wave PAW code, using vdW-DF2, a nonlocal van der Waals functional, with spin. DFT starts from a learned potential's guess (PET-MAD or PET-OMat) where that lies near the starting structure, and from the starting structure too where the guess goes far. A few collinear magnetic orders are tried wherever a moment survives, and the relaxation keeps the starting symmetry unless such an order lowers it. All this is at 0 K, for perfectly ordered crystals, without zero-point energy, spin–orbit coupling or a Hubbard U. VASP gives the energies, forces and stresses, and our own optimiser moves the atoms and the cell, with the stress corrected for the finite cutoff."}, "values": {"volume_Å3_per_atom": 11.65, "density_g_per_cm3": 6.47, "formation_energy_eV_per_atom": -2.816, "band_gap_eV": 3.11, "least_direct_gap_eV": 3.17, "magnetic_order": "none"}, "structure": {"cell": {"a": 4.76, "b": 5.826, "c": 5.04, "beta": 90.47}, "sites": [["Mg", "2e", 0, 0.1711, 0.25], ["W", "2f", 0.5, 0.6829, 0.25], ["O", "4g", 0.2424, 0.1237, 0.599], ["O", "4g", 0.2834, 0.3905, 0.0633]], "relaxed_in": "vdW-DF2", "starting_structure": "a measured one from the Crystallography Open Database", "before_relaxation": {"space_group": "P2/c", "cell": {"a": 4.695, "b": 5.683, "c": 4.937, "beta": 90.93}, "sites": [["Mg", "2e", 0, 0.175, 0.25], ["W", "2f", 0.5, 0.6818, 0.25], ["O", "4g", 0.245, 0.123, 0.599], ["O", "4g", 0.28, 0.394, 0.065]]}}, "measured": ["Measured at an unlisted temperature: a = 4.695 Å, b = 5.683 Å, c = 4.937 Å and β = 90.93° (Zeitschrift für Kristallographie 207, 193, 1993; COD 9013903). The relaxed volume is 6.1% larger. In the measured cell, the relaxed fractional coordinates put every atom within 0.03 Å of its measured place."], "notes_on_the_results": {"notes": ["Relaxed MgWO₄: space group P2/c, 12 atoms in the primitive cell, 11.65 Å³ per atom, 6.47 g/cm³", "Neighbours: Mg has 6 O (2 at 2.09, 2 at 2.11 and 2 at 2.21 Å) [MgO₆ octahedron, angles 78 to 105°]. W has 6 O (2 at 1.83, 2 at 1.94 and 2 at 2.20 Å) [WO₆ octahedron, uneven bonds, angles 74 to 104°]. O1 has 1 W at 1.83 Å and 2 Mg at 2.11 and 2.21 Å. O2 has 2 W at 1.94 and 2.20 Å and 1 Mg at 2.09 Å. The shortest Mg–Mg distance is 3.21 Å, W–W 3.30 Å and Mg–W 3.56 Å.", "Formation energy: −2.816 eV per atom, from hcp Mg (space group P6_3/mmc), bcc W (space group Im-3m) and O₂ molecules.", "Magnetism: no moments survive from a start with parallel spins.", "Band gap (vdW-DF2): 3.11 eV, indirect, from the zone-boundary point k = (0.5, 0, 0) to the zone-boundary point k = (0, 0.5, 0). The least direct gap is 3.17 eV, at the zone-boundary point k = (0, 0.5, 0). Here k is in the reciprocal axes of the conventional cell."]}, "run_times": {"this_calculation": ["VASP, vdW-DF2 single point, 2 runs (12 atoms): 2.3 min (144 k-points) and 2.9 min (36 k-points, spin-polarised, light settings) on 16 vCPUs (AMD EPYC).", "The learned potential PET-OMat, finite-difference Hessian to precondition DFT's relaxation (12 atoms): 12 s on 4 vCPUs (AMD EPYC).", "VASP, vdW-DF2 relaxation (12 atoms, 36 k-points, 4 steps): 2.2 min on 16 vCPUs (Intel Xeon).", "VASP, vdW-DF2 single point with band energies (12 atoms, 72 k-points, bands at 187 k-points): 3.1 min on 16 vCPUs (AMD EPYC).", "Together these used 2.8 vCPU-hours."]}}